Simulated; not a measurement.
{"formula": "MgAl2TeSe3", "space_group": "P1", "property": "second-order optical susceptibility", "method": {"name": "r²SCAN perturbation theory to third order, for the electrons at low frequency with the ions held, on the structure from r²SCAN+rVV10", "program": "The DFT code, with our own scripts for the figures over directions", "known_error": "In our tests on 17 crystals with gaps over 1.5 eV in r²SCAN, a main entry was typically 15% from the one measured with infrared light and at worst 3 times it, in NaNO₂, and small entries were far rougher."}, "notes": ["The response has local fields but no excitons, and keeps r²SCAN's own gap, which is about 2.8 eV on its k-mesh, though a mesh can miss the band edges.", "d is half of χ⁽²⁾, in Voigt's notation with x along a and y in the plane of a and b. Symmetry, and Kleinman's at low frequency, gives the entries that aren't listed, and all change sign in the inverted crystal.", "A powder's d is Kurtz and Perry's root mean square over orientations, which ignores phase matching. The largest d is a size, without its sign.", "The values leave out spin–orbit coupling.", "The remaining notes are on the crystal's structure and ground state.", "The gap in r²SCAN+rVV10 is typically 20 to 30% too narrow, by our tests."], "values": {"powder_d_pm_per_V": 11.7, "largest_d_with_pump_and_harmonic_polarised_alike_pm_per_V": 18.8, "light_polarised_for_that_d": "at θ = 53° from z and φ = 145° from x", "d_pm_per_V": {"d14": 12.8, "d32": 3.91, "d13": 3.8, "d11": 3.64, "d31": -2.85, "d33": 1.61, "d23": -1.39, "d22": -0.55, "d16": -0.15, "d12": -0.03}, "refractive_indices_for_light_polarised": {"at θ = 78° from z and φ = −94° from x": 2.297, "at θ = 78° from z and φ = −2° from x": 2.299, "at θ = 17° from z and φ = 131° from x": 2.338}, "miller_ratio_pm_per_V": 0.143}, "structure": {"cell": {"a": 5.813, "b": 5.918, "c": 6.777, "alpha": 114.17, "beta": 114.57, "gamma": 91.13}, "sites": [["Mg", "1a", 0, 0, 0], ["Al", "1a", 0.2155, 0.739, 0.4786], ["Al", "1a", 0.4734, 0.5148, 0.9916], ["Te", "1a", 0.5923, 0.1392, 0.7078], ["Se", "1a", 0.1052, 0.6082, 0.7261], ["Se", "1a", 0.372, 0.4054, 0.2553], ["Se", "1a", 0.8476, 0.8663, 0.2523]], "relaxed_in": "r²SCAN+rVV10", "starting_structure": "a calculated one from the Open Quantum Materials Database"}, "ground_state": {"method": "r²SCAN+rVV10", "program": "dft", "energy_above_hull_meV_per_atom": 11, "magnetic_order": "none"}, "notes_on_the_results": {"notes": ["Miller's ratio is the powder's d over the cube of the mean linear susceptibility. The run bounds its own numerical error at 0.01 pm/V in an entry of d."]}, "run_times": {"this_property": ["r²SCAN DFPT Raman tensors and χ⁽²⁾ with their ground state (7 atoms, 4×4×4 k-mesh, further k-points of its own for the field's response): 5.7 min on 16 vCPUs (Intel Xeon)."]}}